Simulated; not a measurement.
{"molecule": "Mn(SiH3)(CO)4", "what": "The cross section and rate for the ionisation of tetracarbonyl(silyl)manganese by electrons, with its polarisability, in the gas", "formula": "C4H3MnO4Si", "ligands": {"SiH3": "silyl", "CO": "carbonyl"}, "about": "Each species is calculated as one molecule in vacuum, in its lowest form found. Molecules are chosen to fill series, and some have never been made.", "series": ["The ions of M(SiH3)(CO)4, in the gas", "The ions of Mn(CO)4X, in the gas"], "method": {"structure": "The lowest form found of the neutral, a singlet, from starts that the learned potential OrbMol-v2 proposed. It was relaxed in ωB97X-D3(BJ), in PySCF.", "cross_section": "The binary-encounter-Bethe (BEB) model of Kim and Rudd (Phys. Rev. A 50, 3954), a formula with no fitted constant, on the binding and kinetic energies of Hartree–Fock orbitals from PySCF 2.15.1. Those are in def2-TZVP. The level with the largest share (81%) of the orbital that ωB97X-D3(BJ)'s ion lacks is moved to ωB97M-V's vertical ionisation energy, as is any that lies above that, and the others keep Hartree–Fock's energies, which are often too deep. The rates depend strongly on those levels, so they're rougher than the peak. It's the total over all the ions that a collision gives, but leaves out excitation followed by autoionisation. Orbitals of like energies are listed together. Atoms beyond Ne have that basis uncontracted, and SBKJC core potentials, after Huo and Kim (Chem. Phys. Lett. 319, 576). Ionisation from those cores is left out.", "on_G₀W₀'s_levels": "The same sum, on ωB97X-D3(BJ)'s orbitals in that basis, with their binding energies from PySCF's G₀W₀ (density-fitted, by analytic continuation), and with no level moved. Each estimates a band of the photoelectron spectrum, without spin–orbit coupling, though beyond about 20 eV a real band often breaks up into satellites. Levels that DFT puts deeper than 40 eV only keep DFT's energies, and are marked so. A level's make-up is Löwdin's, in the free atoms' orbitals.", "dipole_and_polarisability": "ωB97M-V without its VV10 term, in PySCF, with all electrons in x2c-TZVPPall and diffuse functions. The polarisability is the electronic part alone, from the dipole in small static fields."}, "checks_against_measurements": ["On 1 measured peak cross section of a transition metal's compound, BEB on Hartree–Fock's levels is off by 0.30 Å² (2.0%), but that is too few to judge. BEB on G₀W₀'s levels is off by 9.7%.", "The rates, and the cross sections away from the peak, aren't checked.", "On 23 measured first photoelectron bands of transition metals' compounds (mostly closed shells), G₀W₀ is off by a mean of 0.25 eV (2.6%) and at most 0.7 eV, which passes the limit of 5% that was set beforehand. Their deeper levels aren't checked.", "On 16 measured polarisabilities (of hydrides, halides, three metallocenes and OsO4), ωB97M-V is off by a mean of 0.31 Å³ (3.6%), which passes the limit of 6% that was set beforehand, as do its trends. It had no case like this one, so this counts as unchecked."], "vertical_ionisation_energy_eV": {"ωB97M-V": 8.59, "PBE0-D3(BJ)": 8.67, "r²SCAN-D4": 8.87, "B2GP-PLYP-D3(BJ)": 9.38}, "Hartree–Fock_orbitals_[binding_eV,kinetic_eV,electrons]": [[9.2, 32.1, 2], [10.9, 111.6, 2], [11.8, 106.5, 2, "moved to the ionisation energy"], [12.0, 128.1, 2], [12.5, 23.8, 2], [12.8, 43.5, 2], [16.9, 56.0, 4], [17.5, 43.7, 2], [17.5, 54.8, 6], [18.1, 52.1, 8], [18.4, 51.0, 2], [18.9, 30.3, 2], [20.0, 45.9, 2], [22.3, 70.4, 6], [23.3, 55.4, 2], [41.5, 77.6, 8], [67.9, 93.2, 6], [105.6, 50.9, 2], [310.0, 436.2, 8], [562.5, 794.4, 8]], "BEB_cross_section_Å²": {"10 eV": 0.239, "12 eV": 0.78, "15 eV": 2.02, "20 eV": 4.49, "30 eV": 9.88, "50 eV": 15.0, "70 eV": 16.7, "100 eV": 17.1, "200 eV": 14.6, "500 eV": 9.19, "1000 eV": 5.74}, "its_peak": {"eV": 92, "Å²": 17.1}, "BEB_rate_coefficient_for_Maxwellian_electrons_m³_per_s": {"kT = 2 eV": {"value": 4.1e-16, "with_the_methods'_highest_and_lowest_ionisation_energies": [3.4e-16, 4.1e-16]}, "kT = 3 eV": {"value": 2.9e-15, "with_the_methods'_highest_and_lowest_ionisation_energies": [2.6e-15, 2.9e-15]}, "kT = 5 eV": {"value": 1.8e-14, "with_the_methods'_highest_and_lowest_ionisation_energies": [1.7e-14, 1.8e-14]}, "kT = 10 eV": {"value": 1e-13, "with_the_methods'_highest_and_lowest_ionisation_energies": [9.7e-14, 1e-13]}}, "on_G₀W₀'s_levels": {"G₀W₀_levels_[binding_eV,kinetic_eV,electrons,make-up]": [[8.8, 118.1, 4, "72% Mn 3d"], [9.1, 125.0, 2, "75% Mn 3d"], [9.2, 46.2, 2, "40% Si 3p, 21% Mn 3d"], [12.1, 19.6, 4, "54% H 1s, 34% Si 3p"], [14.7, 55.4, 2, "36% O 2p, 29% C 2s"], [15.0, 64.1, 4, "29% O 2p, 26% C 2s"], [15.9, 49.4, 2, "53% O 2p, 21% C 2p"], [15.9, 55.1, 6, "66% O 2p, 29% C 2p"], [16.3, 52.4, 8, "57% O 2p, 34% C 2p"], [16.8, 51.5, 2, "43% O 2p, 24% C 2p"], [17.7, 27.8, 2, "34% Si 3s, 27% H 1s"], [19.1, 70.4, 6, "52% O 2p, 20% O 2s"], [19.8, 49.5, 2, "29% C 2s, 20% O 2p"], [35.0, 78.7, 8, "57% O 2s"], [58.7, 92.9, 6, "98% Mn 3p", "DFT's"], [91.3, 50.7, 2, "94% Mn 3s", "DFT's"], [283.4, 435.4, 8, "99% C 1s", "DFT's"], [525.6, 793.7, 8, "100% O 1s", "DFT's"]], "BEB_cross_section_Å²": {"10 eV": 0.318, "12 eV": 0.986, "15 eV": 2.52, "20 eV": 6.25, "30 eV": 12.6, "50 eV": 18.2, "70 eV": 19.9, "100 eV": 20.1, "200 eV": 17.0, "500 eV": 10.6, "1000 eV": 6.57}, "its_peak": {"eV": 86, "Å²": 20.2}, "BEB_rate_coefficient_for_Maxwellian_electrons_m³_per_s": {"kT = 2 eV": 5.3e-16, "kT = 3 eV": 3.9e-15, "kT = 5 eV": 2.4e-14, "kT = 10 eV": 1.3e-13}, "agreement": "Its first level, at 8.77 eV, is 2% above ωB97M-V's vertical ionisation energy. Its peak is 18% above that on Hartree–Fock's levels, and its rate at kT = 3 eV is 32% above theirs."}, "in_ωB97M-V": {"dipole_moment_D": 1.94, "mean_polarisability_Å³": 18.1}, "atoms_in_ωB97X-D3(BJ)_Å": "Mn 0.000 0.000 0.000; Si -2.224 0.557 -0.594; H -2.568 2.006 -0.537; H -3.295 -0.155 0.159; H -2.366 0.143 -2.029; C -0.271 0.630 1.664; O -0.480 1.041 2.711; C 1.756 -0.485 0.328; O 2.831 -0.763 0.588; C -0.800 -1.610 0.445; O -1.333 -2.576 0.735; C 0.321 1.712 -0.630; O 0.475 2.780 -0.998", "run_times": ["ωB97X-D3(BJ) relaxations of a neutral species, with its vibrations, and its single points in four functionals and with spin–orbit coupling, and its ions at that structure, its Hartree–Fock orbitals and its dipole in small fields, in PySCF (13 atoms): 1,616 s on 8 vCPUs (AMD EPYC).", "ωB97X-D3(BJ) single points of a neutral and its cation, with the neutral's Hartree–Fock orbitals and G0W0 levels, in PySCF (13 atoms): 243 s on 8 vCPUs (Intel Xeon)."]}